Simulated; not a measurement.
{"formula": "CoPtAl2", "space_group": "P4/mmm", "property": "electric field gradients and quadrupole couplings", "method": {"name": "r²SCAN", "program": "dft", "known_error": "These runs use the DFT code's usual PAW data, as the ground state did."}, "notes": ["The gradients are for atoms at rest. Vzz is the tensor's principal value of largest size. A coupling is the size of eQVzz/h, for the isotope's tabulated quadrupole moment Q (Stone, IAEA, INDC(NDS)-0833, 2021).", "Spin–orbit coupling is left out, which can move the gradients at and beside Pt. In our tests it moved some heavy elements' by next to nothing, and Bi's in Bi₂Se₃ by over half.", "We haven't compared a gradient at Pt with measurement, so the known error doesn't cover it.", "The gradients are those of the magnetic state, whose order, uneven filling of the orbitals or slight distortion can give a site a gradient or an asymmetry that the structure's symmetry forbids. Where it makes a site's atoms differ, the largest is given. An NQR line leaves out the hyperfine field of that order, which would split it.", "The remaining notes are on the crystal's structure and ground state.", "r²SCAN puts the magnetic metals Cr, Fe and Co too low in energy beside many of their compounds, so one that has been made can seem unstable, most of all where that element is among its competing phases.", "r²SCAN can give a metal moments that are too large, or that the real one lacks, and can choose the wrong order."], "caution": "Some of these results are doubtful; see the notes after them.", "structure": {"cell": {"a": 2.966, "c": 5.887}, "sites": [["Co", "1a", 0, 0, 0], ["Pt", "1b", 0, 0, 0.5], ["Al", "2h", 0.5, 0.5, 0.2272]], "relaxed_in": "r²SCAN", "starting_structure": "a calculated one from the Alexandria database"}, "values": {"sites": {"Co": {"Vzz_1e21_V_per_m2": 1.29, "asymmetry": 0.0, "isotope": "59Co", "quadrupole_coupling_size_MHz": 13.1, "highest_NQR_line_MHz": 2.8}, "Pt": {"Vzz_1e21_V_per_m2": -9.93, "asymmetry": 0.0, "Vzz_axis": "along c (towards a neighbouring Co)"}, "Al": {"Vzz_1e21_V_per_m2": 0.06, "asymmetry": 0.0, "isotope": "27Al", "quadrupole_coupling_size_MHz": 0.215, "highest_NQR_line_MHz": 0.064}}}, "ground_state": {"method": "r²SCAN", "program": "dft", "energy_above_hull_meV_per_atom": 36, "magnetic_order": "ferromagnetic"}, "notes_on_the_results": {"notes": ["By Löwdin's projections in the DFT code, Pt's d orbitals hold 9.07 electrons, and dxy + dx²−y² − (dxz + dyz)/2 − dz² is +0.04, with z along the axis of Vzz. These counts move charge from anions to cations, so they compare only between sites with like neighbours, and to about 0.03 electron. A positive imbalance makes Vzz more positive, but uneven p orbitals, which aren't counted, often outweigh it.", "The gradient at Pt is what is left of large parts that cancel.", "At Co and Al, a coarser mesh of k-points may change the gradient by up to a quarter, or by 0.04 × 10²¹ V/m² where it is small.", "The remaining notes are on the crystal's structure and ground state.", "The crystal's relaxation began in space group Pmmm with 4 atoms in the primitive cell, and ended within 0.03 Å of the higher symmetry of space group P4/mmm."]}, "run_times": {"this_property": ["r²SCAN single point with electric field gradients (4 atoms, 18,954 k-points, spin-polarised): 2.5 min on 16 vCPUs (Intel Xeon).", "r²SCAN single point with electric field gradients on a coarser k-mesh as a check (4 atoms, 7,600 k-points, spin-polarised): 3.7 min on 4 vCPUs (Intel Xeon).", "r²SCAN single point (4 atoms, 3,840 k-points, spin-polarised): 44 s on 16 vCPUs (Intel Xeon).", "Together these used 66 vCPU-minutes."]}}